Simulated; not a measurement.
{"series": "Capture at the (+1/0) level of Al_Hf in Hf₀.₅Zr₀.₅O₂ in hafnia's polar orthorhombic form, with Hf and Zr in alternate (001) planes, alone and with a neighbouring defect", "what_changes": "the neighbour", "about": "These values are gathered from the members' own records, and the series may have further members that aren't given here. A pair of members is compared in the methods that have both. The methods disagree on it if two put it in opposite orders, each by more than any stated margin, and it's otherwise too close to tell if one is within that margin. Signs are counted likewise. A percentage is null where the mean size is within the margin. Agreement between methods doesn't show that they're right.", "quantities": [{"quantity": "the level above the valence band, in eV", "methods_and_checks": ["DFT, in supercells of 120 to 224 sites, with the screened hybrid HSE06, r²SCAN with 1/ε∞ of exact exchange (DD-r²SCAN), the middle-range hybrid HISS and plain r²SCAN. Each has its own band edges and its own curves, along the line between the two charges' minima. A small v is a vacancy. HSE06's levels passed their lab check, missing 55 measured ones, mostly in Si, Ge and GaN, by 0.13 eV on average (10% of the gap), while HISS's and r²SCAN's failed it. HSE06's differences within a host missed by 0.14 eV, nearly their own mean size, its only three in oxides were about 0.4 eV too shallow, and no gate oxide or silicon nitride was checked."], "members": [{"member": "Al_Hf", "note": "Its own record has further notes. It's outside the gap in r²SCAN. The search for starts, in HSE06 or r²SCAN, met a state well under its own lowest Al_Hf(+1), at this charge or another, in which the host had rearranged further or another defect had formed. That state wasn't taken as a start. The search for starts, in HSE06 or r²SCAN, met a state well under its own lowest Al_Hf(0), at this charge or another, in which the host had rearranged further or another defect had formed. That state wasn't taken as a start.", "HSE06": 0.52, "DD-r²SCAN": 0.9, "r²SCAN": -0.17}, {"member": "Al_Hf–H_i", "note": "Its own record has further notes. It's outside the gap in r²SCAN. The search for starts, in HSE06 or r²SCAN, met a state well under its own lowest Al_Hf–H_i(+1), at this charge or another, in which the host had rearranged further or another defect had formed. That state wasn't taken as a start.", "HSE06": 0.53, "DD-r²SCAN": 0.94, "HISS": 1.06}, {"member": "Al_Hf–Mg_Hf", "HSE06": 0.79, "DD-r²SCAN": 1.23, "HISS": 1.39, "r²SCAN": 0.08}, {"member": "Al_Hf–La_Hf", "note": "Its own record has further notes. It's outside the gap in r²SCAN. The search for starts, in HSE06 or r²SCAN, met a state well under its own lowest Al_Hf–La_Hf(+1), at this charge or another, in which the host had rearranged further or another defect had formed. That state wasn't taken as a start.", "HSE06": 0.54, "HISS": 1.05, "r²SCAN": -0.08}, {"member": "Al_Hf–La_Zr", "note": "Its own record has further notes. The search for starts, in HSE06 or r²SCAN, met a state well under its own lowest Al_Hf–La_Zr(+1), at this charge or another, in which the host had rearranged further or another defect had formed. That state wasn't taken as a start.", "HSE06": 0.92, "DD-r²SCAN": 1.3, "r²SCAN": 0.27}, {"member": "Al_Hf–Ta_Hf", "HSE06": 0.91, "DD-r²SCAN": 1.33, "HISS": 1.46, "r²SCAN": 0.26}, {"member": "Al_Hf–W_Hf", "HSE06": 3.36, "DD-r²SCAN": 3.63, "HISS": 3.72, "r²SCAN": 2.73}]}, {"quantity": "the mean of the two charges' relaxation energies, in eV", "methods_and_checks": ["DFT, in supercells of 120 to 224 sites, with the screened hybrid HSE06, r²SCAN with 1/ε∞ of exact exchange (DD-r²SCAN), the middle-range hybrid HISS and plain r²SCAN. Each has its own band edges and its own curves, along the line between the two charges' minima. A small v is a vacancy. These missed their lab check: 20 in HSE06, mostly in GaN, were too large by 0.17 eV on average (53% of their mean), as an offset and not a factor, though changes within a host were good to 28%."], "members": [{"member": "Al_Hf", "note": "Its own record has further notes. HSE06's, DD-r²SCAN's and r²SCAN's rest on an extended curve.", "HSE06": 1.29, "DD-r²SCAN": 1.39}, {"member": "Al_Hf–H_i", "note": "Its own record has further notes. HSE06's, DD-r²SCAN's, HISS's and r²SCAN's rest on an extended curve.", "HSE06": 1.33, "DD-r²SCAN": 1.39, "HISS": 1.54}, {"member": "Al_Hf–Mg_Hf", "note": "HSE06's, DD-r²SCAN's and r²SCAN's rest on an extended curve.", "HSE06": 1.34, "DD-r²SCAN": 1.43, "HISS": 1.55, "r²SCAN": 0.98}, {"member": "Al_Hf–La_Hf", "note": "Its own record has further notes. HSE06's, DD-r²SCAN's and r²SCAN's rest on an extended curve.", "HSE06": 1.18, "DD-r²SCAN": 1.24, "HISS": 1.37}, {"member": "Al_Hf–La_Zr", "note": "Its own record has further notes. HSE06's, DD-r²SCAN's, HISS's and r²SCAN's rest on an extended curve.", "HSE06": 1.46, "DD-r²SCAN": 1.51, "HISS": 1.65, "r²SCAN": 1.2}, {"member": "Al_Hf–Ta_Hf", "note": "HSE06's, DD-r²SCAN's and r²SCAN's rest on an extended curve.", "DD-r²SCAN": 1.49, "HISS": 1.6, "r²SCAN": 1.14}, {"member": "Al_Hf–W_Hf", "HSE06": 0.99, "DD-r²SCAN": 1.02, "HISS": 1.09, "r²SCAN": 0.89}]}, {"quantity": "the classical barrier to capturing an electron, in eV, where the level is in the gap and the curves give one under 2.5", "methods_and_checks": ["DFT, in supercells of 120 to 224 sites, with the screened hybrid HSE06, r²SCAN with 1/ε∞ of exact exchange (DD-r²SCAN), the middle-range hybrid HISS and plain r²SCAN. Each has its own band edges and its own curves, along the line between the two charges' minima. A small v is a vacancy. These missed their lab check: half of 16 in HSE06 were 0.12 to 2.3 eV where the measured activation energy is under 0.09, so a high one doesn't show that the real capture is slow."], "members": [{"member": "Al_Hf", "note": "Its own record has further notes. HSE06's is over 2.5. In HSE06 the carrier moves to other atoms on the way to the conduction band, and the curves follow it."}, {"member": "Al_Hf–H_i", "note": "Its own record has further notes. HSE06's is over 2.5."}, {"member": "Al_Hf–Mg_Hf", "note": "HSE06's and HISS's rest on an extended curve."}, {"member": "Al_Hf–La_Hf", "note": "Its own record has further notes. HSE06's is over 2.5."}, {"member": "Al_Hf–La_Zr", "note": "Its own record has further notes."}, {"member": "Al_Hf–Ta_Hf"}, {"member": "Al_Hf–W_Hf", "note": "HSE06's, DD-r²SCAN's and HISS's rest on an extended curve.", "HSE06": 0.43, "DD-r²SCAN": 0.74, "HISS": 0.67, "r²SCAN": 0.23}]}, {"quantity": "the classical barrier to capturing a hole, in eV, where the level is in the gap and the curves give one under 2.5", "methods_and_checks": ["DFT, in supercells of 120 to 224 sites, with the screened hybrid HSE06, r²SCAN with 1/ε∞ of exact exchange (DD-r²SCAN), the middle-range hybrid HISS and plain r²SCAN. Each has its own band edges and its own curves, along the line between the two charges' minima. A small v is a vacancy. These missed their lab check: half of 16 in HSE06 were 0.12 to 2.3 eV where the measured activation energy is under 0.09, so a high one doesn't show that the real capture is slow."], "members": [{"member": "Al_Hf", "note": "Its own record has further notes. HSE06's and DD-r²SCAN's rest on an extended curve.", "DD-r²SCAN": 0.02}, {"member": "Al_Hf–H_i", "note": "Its own record has further notes. HSE06's, DD-r²SCAN's and HISS's rest on an extended curve.", "DD-r²SCAN": 0.03, "HISS": 0.03}, {"member": "Al_Hf–Mg_Hf", "note": "HSE06's, DD-r²SCAN's and r²SCAN's rest on an extended curve.", "HSE06": 0.05, "DD-r²SCAN": 0.01, "HISS": 0.0}, {"member": "Al_Hf–La_Hf", "note": "Its own record has further notes. HSE06's and DD-r²SCAN's rest on an extended curve.", "HSE06": 0.08, "DD-r²SCAN": 0.01, "HISS": 0.02}, {"member": "Al_Hf–La_Zr", "note": "Its own record has further notes. HSE06's, DD-r²SCAN's, HISS's and r²SCAN's rest on an extended curve.", "HSE06": 0.03, "DD-r²SCAN": 0.0, "HISS": 0.01}, {"member": "Al_Hf–Ta_Hf", "note": "HSE06's, DD-r²SCAN's and r²SCAN's rest on an extended curve.", "HSE06": 0.03, "DD-r²SCAN": 0.0, "HISS": 0.0}, {"member": "Al_Hf–W_Hf", "HSE06": 1.71, "DD-r²SCAN": 2.02, "HISS": 1.96, "r²SCAN": 1.1}]}]}